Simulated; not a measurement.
{"material": "amorphous In₂Ti₂O₇ on Si", "family": "amorphous insulators on silicon, germanium and other cubic channels", "design": {"channel": "Si", "host": "Ti", "guest": "In", "share": 0.5, "nitrogen": 0}, "what": "one periodic stack of amorphous In₂Ti₂O₇ and Si(001), with two interfaces", "formula": "In22Ti22O93Si88", "method": "A stack is periodic, with two abrupt interfaces on Si(001), and has no native oxide, interlayer, hydrogen or fixed charge. The insulator has just enough extra anions to take the electrons of the faces' cut bonds. The insulator was melted and quenched between the faces by the learned potential PET-MAD, with every mass set to 25 u, under restraints that keep the channel whole, its back bonds free of anions, the anions apart and the film unpolarised. Then r²SCAN relaxed it for up to about eight steps at one k-point, with the channel's inner planes held, and lined up the two sides by the potentials at their atoms. The insulator's edges are medians over 6 cells of the glass alone, which PET-MAD quenched and r²SCAN relaxed. They are from PBE0 with 1/ε∞ of exact exchange, in one snapshot of PET-MAD's zero-point and 300 K vibrations. The channel's edges are HSE06's at r²SCAN's lattice, with the valence edge raised as spin–orbit coupling raises r²SCAN's. The code is our DFT code, but for the channel's lattice and spin–orbit shift and the glass's ε∞, which are VASP's.", "check_against_measurements": {"summary": "This method failed its check, against internal photoemission from one group on 12 channels and photoemission from seven groups on silicon. Between channels, a change in the insulator's conduction edge over the channel's valence edge was 0.68 eV off (root mean square), where 0.5 was allowed and predicting no change gives 0.70. A change of insulator was 0.69 eV off for electrons, against 0.64, and 0.87 for holes, against 0.92. Without silica, both were about twice as far off as predicting no change. Against internal photoemission, the conduction edges of insulators other than silica lay 0.5 eV too low on silicon, on average, and 0.5 eV too high on germanium. Barriers for holes were 0.7 eV too high on average, and Al₂O₃'s and HfO₂'s on silicon 0.9 to 2.3 eV too high. Nine of the alloy channels weren't compared, SiGe among them. The channel's gap, which the barrier for electrons subtracts, is unchecked, as are the density, the permittivity and the bonds.", "properties": {}}, "caveats": ["The potential feels no long-range field, and it sets where the ions near the interface end up, and so the interface's dipole. Melting eight pairs again in r²SCAN moved their mean barriers by up to 0.7 eV, and the standard errors leave that out.", "A stack has a gap if r²SCAN gives it over 0.3 eV at its one k-point. The others are averaged in, and the mean is unsound if they are the majority.", "By our own rule, a cell is partly crystallised if its cations' strongest Bragg peak is over half a perfect crystal's. Glassy ones have 0.15 to 0.4 of it, and some lie between.", "The hybrid's gaps of these glasses can miss those of real films by about 2 eV either way. Silica's is 9.9 eV against a measured 8.9 (Afanas'ev and Stesmans, 2000)."], "against_photoemission": "This very pair wasn't compared. In the check's TiO₂ on Si, the barrier for holes is 1.13 eV above one group's measured value. This design may miss by another amount.", "this_stack": {"electron_barrier_ev": null, "hole_barrier_ev": null, "r2scan_gap_at_one_k_point_ev": 0.258}, "mean_of_all_stacks": {"electron_barrier_ev": null, "hole_barrier_ev": null, "percent_with_a_gap": 40.0}, "partly_crystallised": false, "strongest_bragg_peak_of_the_cations": 0.258, "mean_atom_of_the_channel_faces": {"bonds_to_insulator_anions": 2.0, "bonds_to_insulator_cations": 0.0, "bonds_along_the_face": 0.0, "share_with_under_four_bonds": 0.0}, "largest_force_left_ev_angstrom": 0.289, "quench_ps": 13.8, "structure_from_learned_potential": {"lattice_angstrom": [[10.88, 0.0, 0.0], [0.0, 10.88, 0.0], [0.0, 0.0, 31.066]], "sites_fractional": [["Si", 0.0307, 0.0278, 0.4419], ["Si", 0.2377, 0.236, 0.4363], ["Si", 0.0194, 0.5198, 0.4347], ["Si", 0.2246, 0.7309, 0.4436], ["Si", 0.5148, 0.0134, 0.4428], ["Si", 0.7266, 0.2206, 0.4405], ["Si", 0.5249, 0.5357, 0.4368], ["Si", 0.742, 0.7326, 0.4363], ["Si", 0.1279, 0.3756, 0.3933], ["Si", 0.3791, 0.1215, 0.3953], ["Si", 0.1269, 0.8771, 0.3973], ["Si", 0.3733, 0.6348, 0.3957], ["Si", 0.626, 0.3753, 0.3977], ["Si", 0.8774, 0.1231, 0.397], ["Si", 0.6269, 0.8782, 0.3966], ["Si", 0.8781, 0.6258, 0.391], ["Si", 0.9976, 0.2506, 0.3511], ["Si", 0.2517, 0.9984, 0.3514], ["Si", 0.0031, 0.756, 0.3504], ["Si", 0.2541, 0.5032, 0.3508], ["Si", 0.5009, 0.2519, 0.3518], ["Si", 0.7526, 0.0002, 0.3516], ["Si", 0.5007, 0.7552, 0.3512], ["Si", 0.7499, 0.4962, 0.3507], ["Si", 0.125, 0.125, 0.3064], ["Si", 0.375, 0.375, 0.3064], ["Si", 0.125, 0.625, 0.3064], ["Si", 0.375, 0.875, 0.3064], ["Si", 0.625, 0.125, 0.3064], ["Si", 0.875, 0.375, 0.3064], ["Si", 0.625, 0.625, 0.3064], ["Si", 0.875, 0.875, 0.3064], ["Si", 0.0, 0.0, 0.2627], ["Si", 0.25, 0.25, 0.2627], ["Si", 0.0, 0.5, 0.2627], ["Si", 0.25, 0.75, 0.2627], ["Si", 0.5, 0.0, 0.2627], ["Si", 0.75, 0.25, 0.2627], ["Si", 0.5, 0.5, 0.2627], ["Si", 0.75, 0.75, 0.2627], ["Si", 0.125, 0.375, 0.2189], ["Si", 0.375, 0.125, 0.2189], ["Si", 0.125, 0.875, 0.2189], ["Si", 0.375, 0.625, 0.2189], ["Si", 0.625, 0.375, 0.2189], ["Si", 0.875, 0.125, 0.2189], ["Si", 0.625, 0.875, 0.2189], ["Si", 0.875, 0.625, 0.2189], ["Si", 0.0, 0.25, 0.1751], ["Si", 0.25, 0.0, 0.1751], ["Si", 0.0, 0.75, 0.1751], ["Si", 0.25, 0.5, 0.1751], ["Si", 0.5, 0.25, 0.1751], ["Si", 0.75, 0.0, 0.1751], ["Si", 0.5, 0.75, 0.1751], ["Si", 0.75, 0.5, 0.1751], ["Si", 0.125, 0.125, 0.1313], ["Si", 0.375, 0.375, 0.1313], ["Si", 0.125, 0.625, 0.1313], ["Si", 0.375, 0.875, 0.1313], ["Si", 0.625, 0.125, 0.1313], ["Si", 0.875, 0.375, 0.1313], ["Si", 0.625, 0.625, 0.1313], ["Si", 0.875, 0.875, 0.1313], ["Si", 0.9994, 0.9955, 0.0867], ["Si", 0.2502, 0.2542, 0.0867], ["Si", 0.0001, 0.4988, 0.0847], ["Si", 0.2462, 0.755, 0.0863], ["Si", 0.5001, 0.9955, 0.0888], ["Si", 0.7506, 0.2512, 0.0872], ["Si", 0.4985, 0.4989, 0.086], ["Si", 0.7549, 0.7459, 0.0859], ["Si", 0.1297, 0.3783, 0.0393], ["Si", 0.3751, 0.12, 0.0466], ["Si", 0.1161, 0.8704, 0.039], ["Si", 0.3735, 0.6319, 0.0435], ["Si", 0.6238, 0.37, 0.0419], ["Si", 0.8739, 0.1215, 0.0444], ["Si", 0.6248, 0.8721, 0.0448], ["Si", 0.8703, 0.616, 0.0381], ["Si", 0.0153, 0.2277, 0.001], ["Si", 0.2279, 0.0249, 0.002], ["Si", 0.0088, 0.7223, 0.9917], ["Si", 0.2357, 0.5344, 0.9965], ["Si", 0.5178, 0.2179, 0.002], ["Si", 0.7275, 0.0143, 0.0013], ["Si", 0.5219, 0.7311, 0.9997], ["Si", 0.7202, 0.5094, 0.9932], ["O", 0.686, 0.8065, 0.6972], ["O", 0.5306, 0.9545, 0.6388], ["O", 0.7706, 0.5682, 0.7367], ["O", 0.0222, 0.5422, 0.7073], ["In", 0.1856, 0.2688, 0.8646], ["O", 0.5098, 0.5455, 0.7311], ["Ti", 0.9709, 0.6818, 0.6097], ["O", 0.7527, 0.461, 0.9448], ["O", 0.991, 0.0123, 0.7277], ["O", 0.7874, 0.41, 0.8637], ["In", 0.6218, 0.9297, 0.7629], ["O", 0.4246, 0.7658, 0.6869], ["O", 0.5369, 0.468, 0.8975], ["O", 0.6186, 0.1202, 0.4539], ["In", 0.8593, 0.7055, 0.7], ["Ti", 0.2717, 0.0058, 0.8992], ["Ti", 0.5689, 0.801, 0.6568], ["O", 0.9909, 0.7462, 0.7467], ["Ti", 0.4005, 0.6698, 0.7397], ["O", 0.2348, 0.3914, 0.7051], ["O", 0.9055, 0.8626, 0.8686], ["O", 0.6265, 0.1193, 0.9866], ["In", 0.879, 0.9287, 0.5356], ["O", 0.0302, 0.0113, 0.8104], ["O", 0.1234, 0.1271, 0.9899], ["In", 0.8851, 0.3487, 0.5304], ["O", 0.9873, 0.9935, 0.5881], ["In", 0.0454, 0.7089, 0.8829], ["O", 0.7788, 0.94, 0.959], ["O", 0.9464, 0.4743, 0.4783], ["O", 0.0273, 0.5661, 0.5635], ["O", 0.5364, 0.0859, 0.8026], ["In", 0.8817, 0.4133, 0.7224], ["O", 0.7748, 0.4991, 0.5473], ["O", 0.5406, 0.2553, 0.7285], ["O", 0.3307, 0.5629, 0.6452], ["O", 0.9964, 0.9813, 0.489], ["O", 0.4731, 0.2132, 0.6482], ["O", 0.8732, 0.1175, 0.8742], ["O", 0.9316, 0.599, 0.8453], ["O", 0.59, 0.6785, 0.6159], ["In", 0.9411, 0.157, 0.7714], ["Ti", 0.6807, 0.5315, 0.8829], ["O", 0.1803, 0.9322, 0.6757], ["O", 0.6983, 0.6988, 0.9064], ["Ti", 0.203, 0.3167, 0.7635], ["O", 0.1139, 0.4061, 0.6361], ["O", 0.7414, 0.7836, 0.7833], ["O", 0.6529, 0.5691, 0.8235], ["O", 0.7218, 0.0952, 0.6752], ["In", 0.9146, 0.8607, 0.7926], ["O", 0.0325, 0.2744, 0.7212], ["In", 0.9964, 0.9844, 0.6588], ["O", 0.1227, 0.6268, 0.9819], ["O", 0.0574, 0.2908, 0.5491], ["O", 0.4553, 0.504, 0.4809], ["O", 0.1022, 0.7507, 0.815], ["Ti", 0.6518, 0.1659, 0.5375], ["Ti", 0.6527, 0.6381, 0.7731], ["O", 0.7849, 0.0276, 0.7882], ["O", 0.8894, 0.7603, 0.5646], ["O", 0.9924, 0.1802, 0.6443], ["O", 0.6178, 0.6198, 0.9889], ["Ti", 0.425, 0.5905, 0.6012], ["Ti", 0.0074, 0.0153, 0.8676], ["In", 0.3533, 0.8858, 0.534], ["In", 0.1121, 0.128, 0.5776], ["In", 0.8215, 0.2821, 0.9124], ["O", 0.514, 0.7596, 0.7698], ["O", 0.5422, 0.2956, 0.516], ["O", 0.8163, 0.7707, 0.4801], ["In", 0.7105, 0.5139, 0.6092], ["O", 0.7778, 0.2488, 0.4888], ["O", 0.3438, 0.1483, 0.8782], ["O", 0.462, 0.9606, 0.487], ["O", 0.954, 0.7532, 0.9429], ["O", 0.3165, 0.5168, 0.9529], ["In", 0.168, 0.4386, 0.5714], ["O", 0.2631, 0.7804, 0.49], ["O", 0.9277, 0.8122, 0.6502], ["O", 0.3216, 0.3965, 0.8743], ["O", 0.385, 0.8947, 0.8717], ["O", 0.6375, 0.6298, 0.4495], ["O", 0.2252, 0.646, 0.8812], ["In", 0.18, 0.9877, 0.7405], ["In", 0.8088, 0.2222, 0.6386], ["In", 0.5369, 0.3938, 0.6839], ["O", 0.4856, 0.7922, 0.953], ["O", 0.6545, 0.9147, 0.8806], ["O", 0.7625, 0.2503, 0.5757], ["Ti", 0.4054, 0.3758, 0.5155], ["O", 0.2818, 0.0316, 0.5696], ["Ti", 0.5565, 0.087, 0.675], ["O", 0.1334, 0.136, 0.4509], ["O", 0.1526, 0.8894, 0.8771], ["O", 0.1136, 0.2317, 0.8026], ["O", 0.1259, 0.6675, 0.635], ["Ti", 0.3522, 0.5481, 0.8964], ["O", 0.353, 0.3056, 0.7887], ["O", 0.1021, 0.4768, 0.7863], ["O", 0.298, 0.6577, 0.7911], ["O", 0.2889, 0.9829, 0.9562], ["O", 0.2669, 0.1594, 0.735], ["O", 0.2799, 0.9076, 0.7885], ["O", 0.3423, 0.5159, 0.5559], ["Ti", 0.4387, 0.1727, 0.7629], ["O", 0.8694, 0.3355, 0.784], ["Ti", 0.1385, 0.2696, 0.6709], ["O", 0.1209, 0.1089, 0.896], ["Ti", 0.1222, 0.6356, 0.7677], ["O", 0.947, 0.2748, 0.9591], ["In", 0.4738, 0.2811, 0.8983], ["O", 0.2963, 0.302, 0.4781], ["O", 0.5212, 0.1183, 0.5705], ["O", 0.4421, 0.2705, 0.9625], ["Ti", 0.3813, 0.1645, 0.597], ["Ti", 0.1656, 0.5355, 0.6767], ["O", 0.5341, 0.4521, 0.6198], ["O", 0.4908, 0.019, 0.7243], ["O", 0.2286, 0.6562, 0.7173], ["O", 0.0253, 0.3678, 0.873], ["In", 0.6899, 0.0836, 0.846], ["In", 0.8893, 0.6268, 0.5166], ["O", 0.3659, 0.764, 0.5882], ["Ti", 0.2683, 0.7952, 0.8296], ["O", 0.1183, 0.6237, 0.4522], ["In", 0.2693, 0.7948, 0.6458], ["O", 0.6469, 0.209, 0.8923], ["O", 0.7459, 0.38, 0.6707], ["O", 0.46, 0.6731, 0.8705], ["O", 0.7214, 0.021, 0.5317], ["O", 0.861, 0.5888, 0.6395], ["Ti", 0.9405, 0.4395, 0.8317], ["O", 0.2269, 0.1713, 0.6354], ["Ti", 0.5165, 0.8058, 0.8954], ["Ti", 0.7866, 0.8387, 0.9117], ["O", 0.3202, 0.291, 0.5667]]}, "structure_after_r2scan": {"lattice_angstrom": [[10.88, 0.0, 0.0], [0.0, 10.88, 0.0], [0.0, 0.0, 31.066]], "sites_fractional": [["Si", 0.0317, 0.0323, 0.442], ["Si", 0.2377, 0.2386, 0.4353], ["Si", 0.0171, 0.52, 0.4345], ["Si", 0.2237, 0.7294, 0.4431], ["Si", 0.5136, 0.012, 0.4401], ["Si", 0.7238, 0.22, 0.439], ["Si", 0.5286, 0.537, 0.437], ["Si", 0.7444, 0.7332, 0.4364], ["Si", 0.1257, 0.376, 0.3932], ["Si", 0.3773, 0.1227, 0.3948], ["Si", 0.1258, 0.8773, 0.3984], ["Si", 0.3741, 0.6335, 0.3965], ["Si", 0.6259, 0.3765, 0.3977], ["Si", 0.8774, 0.1248, 0.3971], ["Si", 0.628, 0.8765, 0.3963], ["Si", 0.8779, 0.6262, 0.3909], ["Si", 0.9979, 0.2505, 0.3506], ["Si", 0.2501, 0.9986, 0.3513], ["Si", 0.003, 0.7564, 0.3504], ["Si", 0.2543, 0.5032, 0.3509], ["Si", 0.5008, 0.2524, 0.3514], ["Si", 0.7532, 0.9996, 0.3514], ["Si", 0.5004, 0.7539, 0.3511], ["Si", 0.7498, 0.4966, 0.3504], ["Si", 0.125, 0.125, 0.3064], ["Si", 0.375, 0.375, 0.3064], ["Si", 0.125, 0.625, 0.3064], ["Si", 0.375, 0.875, 0.3064], ["Si", 0.625, 0.125, 0.3064], ["Si", 0.875, 0.375, 0.3064], ["Si", 0.625, 0.625, 0.3064], ["Si", 0.875, 0.875, 0.3064], ["Si", 0.0, 0.0, 0.2627], ["Si", 0.25, 0.25, 0.2627], ["Si", 0.0, 0.5, 0.2627], ["Si", 0.25, 0.75, 0.2627], ["Si", 0.5, 0.0, 0.2627], ["Si", 0.75, 0.25, 0.2627], ["Si", 0.5, 0.5, 0.2627], ["Si", 0.75, 0.75, 0.2627], ["Si", 0.125, 0.375, 0.2189], ["Si", 0.375, 0.125, 0.2189], ["Si", 0.125, 0.875, 0.2189], ["Si", 0.375, 0.625, 0.2189], ["Si", 0.625, 0.375, 0.2189], ["Si", 0.875, 0.125, 0.2189], ["Si", 0.625, 0.875, 0.2189], ["Si", 0.875, 0.625, 0.2189], ["Si", 0.0, 0.25, 0.1751], ["Si", 0.25, 0.0, 0.1751], ["Si", 0.0, 0.75, 0.1751], ["Si", 0.25, 0.5, 0.1751], ["Si", 0.5, 0.25, 0.1751], ["Si", 0.75, 0.0, 0.1751], ["Si", 0.5, 0.75, 0.1751], ["Si", 0.75, 0.5, 0.1751], ["Si", 0.125, 0.125, 0.1313], ["Si", 0.375, 0.375, 0.1313], ["Si", 0.125, 0.625, 0.1313], ["Si", 0.375, 0.875, 0.1313], ["Si", 0.625, 0.125, 0.1313], ["Si", 0.875, 0.375, 0.1313], ["Si", 0.625, 0.625, 0.1313], ["Si", 0.875, 0.875, 0.1313], ["Si", 0.0002, 0.9951, 0.0869], ["Si", 0.2507, 0.2539, 0.0867], ["Si", 0.0013, 0.4978, 0.0851], ["Si", 0.2471, 0.754, 0.0865], ["Si", 0.4992, 0.9962, 0.0887], ["Si", 0.7511, 0.2505, 0.0874], ["Si", 0.4986, 0.4992, 0.0863], ["Si", 0.7535, 0.7469, 0.086], ["Si", 0.1301, 0.3777, 0.039], ["Si", 0.3753, 0.1208, 0.046], ["Si", 0.1185, 0.8704, 0.0391], ["Si", 0.3725, 0.6302, 0.0431], ["Si", 0.6237, 0.3702, 0.0426], ["Si", 0.8746, 0.1209, 0.0446], ["Si", 0.6225, 0.8724, 0.0442], ["Si", 0.8709, 0.6159, 0.0393], ["Si", 0.0161, 0.2266, 0.0015], ["Si", 0.2281, 0.0255, 0.0021], ["Si", 0.0107, 0.7215, 0.9946], ["Si", 0.2351, 0.5329, 0.9963], ["Si", 0.5191, 0.2202, 0.0023], ["Si", 0.7271, 0.0155, 0.0023], ["Si", 0.5207, 0.729, 0.9998], ["Si", 0.7212, 0.5104, 0.9954], ["O", 0.6988, 0.8112, 0.6998], ["O", 0.5165, 0.9441, 0.6402], ["O", 0.7857, 0.5706, 0.7363], ["O", 0.0336, 0.5546, 0.7073], ["In", 0.1982, 0.2689, 0.8591], ["O", 0.5122, 0.532, 0.7319], ["Ti", 0.9795, 0.6892, 0.6103], ["O", 0.754, 0.4604, 0.9467], ["O", 0.0092, 0.0254, 0.7216], ["O", 0.7874, 0.387, 0.8676], ["In", 0.6404, 0.9159, 0.7606], ["O", 0.4363, 0.7567, 0.6907], ["O", 0.545, 0.4758, 0.8973], ["O", 0.6157, 0.1197, 0.4512], ["In", 0.8775, 0.7144, 0.7001], ["Ti", 0.2769, 0.007, 0.8991], ["Ti", 0.576, 0.7996, 0.6599], ["O", 0.0121, 0.7704, 0.7463], ["Ti", 0.4077, 0.6577, 0.7429], ["O", 0.2416, 0.3838, 0.7019], ["O", 0.9096, 0.86, 0.8712], ["O", 0.6316, 0.1248, 0.9863], ["In", 0.8669, 0.9256, 0.5346], ["O", 0.0356, 0.0128, 0.8116], ["O", 0.1221, 0.1249, 0.9885], ["In", 0.8721, 0.3457, 0.5289], ["O", 0.9884, 0.007, 0.5823], ["In", 0.0452, 0.7014, 0.8887], ["O", 0.7779, 0.9434, 0.9587], ["O", 0.9414, 0.4753, 0.4782], ["O", 0.0381, 0.5785, 0.5627], ["O", 0.5524, 0.0731, 0.8028], ["In", 0.9123, 0.4245, 0.7339], ["O", 0.7816, 0.501, 0.5513], ["O", 0.5488, 0.2348, 0.723], ["O", 0.3365, 0.569, 0.6448], ["O", 0.9991, 0.0003, 0.493], ["O", 0.4619, 0.2099, 0.6466], ["O", 0.8757, 0.1098, 0.8776], ["O", 0.9056, 0.5886, 0.8652], ["O", 0.5951, 0.6795, 0.619], ["In", 0.9528, 0.1514, 0.7692], ["Ti", 0.6999, 0.526, 0.8864], ["O", 0.1957, 0.9272, 0.673], ["O", 0.6924, 0.698, 0.9076], ["Ti", 0.2293, 0.2764, 0.7528], ["O", 0.115, 0.4179, 0.6329], ["O", 0.7538, 0.7716, 0.7868], ["O", 0.6724, 0.5555, 0.8242], ["O", 0.7104, 0.088, 0.6701], ["In", 0.9224, 0.8518, 0.7994], ["O", 0.0451, 0.2793, 0.7209], ["In", 0.022, 0.9971, 0.6507], ["O", 0.1221, 0.6256, 0.9803], ["O", 0.0494, 0.29, 0.544], ["O", 0.4611, 0.5051, 0.4819], ["O", 0.0952, 0.739, 0.8202], ["Ti", 0.6377, 0.1569, 0.5374], ["Ti", 0.6656, 0.6274, 0.7747], ["O", 0.7967, 0.0161, 0.7882], ["O", 0.8914, 0.7629, 0.5653], ["O", 0.9742, 0.191, 0.645], ["O", 0.6183, 0.6192, 0.9893], ["Ti", 0.43, 0.5876, 0.5993], ["Ti", 0.0148, 0.0148, 0.8693], ["In", 0.3611, 0.8816, 0.5321], ["In", 0.104, 0.1072, 0.543], ["In", 0.8085, 0.2644, 0.9188], ["O", 0.5255, 0.7458, 0.772], ["O", 0.5373, 0.2892, 0.5147], ["O", 0.8218, 0.7729, 0.4803], ["In", 0.716, 0.5188, 0.6133], ["O", 0.7735, 0.2409, 0.488], ["O", 0.3503, 0.15, 0.8765], ["O", 0.463, 0.9616, 0.4852], ["O", 0.9506, 0.7567, 0.9465], ["O", 0.315, 0.5125, 0.9519], ["In", 0.1625, 0.4354, 0.567], ["O", 0.2598, 0.782, 0.4896], ["O", 0.9409, 0.8246, 0.6489], ["O", 0.3312, 0.4005, 0.871], ["O", 0.3876, 0.8944, 0.8726], ["O", 0.6403, 0.6313, 0.4512], ["O", 0.2273, 0.6464, 0.8826], ["In", 0.1786, 0.9553, 0.7392], ["In", 0.7921, 0.2255, 0.6374], ["In", 0.5334, 0.3841, 0.6813], ["O", 0.4824, 0.7823, 0.9513], ["O", 0.6576, 0.9093, 0.8808], ["O", 0.7518, 0.2411, 0.5734], ["Ti", 0.405, 0.3773, 0.5145], ["O", 0.2713, 0.0308, 0.5625], ["Ti", 0.548, 0.0836, 0.6741], ["O", 0.1381, 0.1371, 0.4554], ["O", 0.1541, 0.8894, 0.8803], ["O", 0.1296, 0.2396, 0.7977], ["O", 0.1332, 0.6723, 0.6367], ["Ti", 0.359, 0.5469, 0.8964], ["O", 0.3726, 0.2929, 0.7825], ["O", 0.0352, 0.5108, 0.7893], ["O", 0.2932, 0.6413, 0.7937], ["O", 0.2926, 0.9859, 0.956], ["O", 0.2879, 0.1236, 0.7378], ["O", 0.2748, 0.8828, 0.7902], ["O", 0.3427, 0.5123, 0.5558], ["Ti", 0.4583, 0.1535, 0.7625], ["O", 0.8716, 0.319, 0.7878], ["Ti", 0.1169, 0.2726, 0.6627], ["O", 0.1283, 0.1142, 0.8936], ["Ti", 0.1204, 0.6409, 0.769], ["O", 0.949, 0.277, 0.9591], ["In", 0.4786, 0.2847, 0.8982], ["O", 0.2925, 0.3097, 0.4772], ["O", 0.5078, 0.1124, 0.5711], ["O", 0.4454, 0.2728, 0.9619], ["Ti", 0.3611, 0.1605, 0.5961], ["Ti", 0.179, 0.5362, 0.6763], ["O", 0.5333, 0.4532, 0.6171], ["O", 0.503, 0.0043, 0.7252], ["O", 0.24, 0.6507, 0.7187], ["O", 0.044, 0.3733, 0.8709], ["In", 0.7006, 0.076, 0.8463], ["In", 0.8945, 0.6269, 0.5177], ["O", 0.3753, 0.7615, 0.586], ["Ti", 0.2752, 0.779, 0.835], ["O", 0.117, 0.6224, 0.4527], ["In", 0.2876, 0.7884, 0.6456], ["O", 0.6436, 0.196, 0.8934], ["O", 0.7337, 0.3864, 0.6671], ["O", 0.4509, 0.6774, 0.8651], ["O", 0.706, 0.0104, 0.5306], ["O", 0.87, 0.599, 0.6409], ["Ti", 0.9346, 0.4393, 0.8381], ["O", 0.2178, 0.1684, 0.6368], ["Ti", 0.5209, 0.8004, 0.8947], ["Ti", 0.7893, 0.8348, 0.9139], ["O", 0.3104, 0.2884, 0.5652]]}, "definitions": "The barrier for holes is the channel's valence edge less the insulator's, and that for electrons is the insulator's conduction edge less the channel's. By our own rule, the glass's valence edge passes over one filled level for every 20 anions, which in oxides usually puts it 0.2 to 0.7 eV under the highest, and with nitrogen can put it further. Its conduction edge passes over up to as many empty levels that are spread over fewer than ten atoms.", "notes_on_the_results": {"why_null": "Most of this design's stacks have no gap, so charge can cross their interfaces and pin the line-up. The mean barriers are left null, as are those of each stack with no gap."}, "run_times": ["r²SCAN and HSE06 on the channel's crystal in our DFT code (8 atoms): 26 s on 16 vCPUs (Intel Xeon).", "melt, quench and vibrations of the glass with PET-MAD, 6 runs (110 atoms): 2,303 to 4,123 s each on 4 vCPUs (AMD EPYC).", "r²SCAN relaxation of the glass in our DFT code, 6 runs (110 atoms): 194 to 642 s each on 16 vCPUs (AMD EPYC).", "levels of the glass in our DFT code, once with HSE06 and twice with dielectric-dependent PBE0, 6 runs (110 atoms): 297 to 494 s each on 16 vCPUs (AMD EPYC).", "melt and quench of the insulator on the channel with PET-MAD, 10 runs (225 atoms): 686 to 1,303 s each on 16 vCPUs (AMD EPYC, Intel Xeon).", "r²SCAN relaxation of the stack in our DFT code, 10 runs (225 atoms): 194 to 489 s each on 16 vCPUs (AMD EPYC, Intel Xeon)."]}